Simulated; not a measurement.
{"formula": "TiZn2", "space_group": "P6_3/mmc", "property": "plasma frequency and Fermi velocity", "method": {"name": "r²SCAN", "program": "The DFT code and BoltzTraP2 26.3.1", "known_error": "In our tests on 28 metals, its plasma frequencies missed the measured ones by 13% in the median and were mostly too high, most of all in the magnets Fe and FeSn, at 1.7 and 2.6 times the measured."}, "notes": ["BoltzTraP2 interpolated the bands from 259 irreducible k-points. The sums over the Fermi surface are at 300 K, without spin–orbit coupling. The plasma frequency is Drude's, unscreened. All electrons are taken to have one mean free path λ, which isn't calculated. Correlations that make electrons heavier are left out.", "These are the figures of the magnetic order that is given, and can change much with that order.", "The remaining notes are on the crystal's structure and ground state.", "r²SCAN can give a metal moments that are too large, or that the real one lacks, and can choose the wrong order."], "values": {"plasma_frequency_eV": 3.52, "rms_fermi_velocity_1e5_m_per_s": 3.86, "resistivity_times_mean_free_path_1e-16_ohm_m2": 16.3, "lowest_plasma_frequency_eV": 3.23, "highest_plasma_frequency_eV": 4.04, "resistivity_times_mean_free_path_along_best_axis_1e-16_ohm_m2": 11.9, "resistivity_times_mean_free_path_along_worst_axis_1e-16_ohm_m2": 20.1, "spin_polarisation_of_current_percent": -5}, "structure": {"cell": {"a": 5.021, "c": 8.109}, "sites": [["Ti", "4f", "1/3", "2/3", 0.0653], ["Zn", "2a", 0, 0, 0], ["Zn", "6h", 0.8287, 0.6574, 0.25]], "relaxed_in": "r²SCAN", "starting_structure": "a measured one from the Crystallography Open Database"}, "ground_state": {"method": "r²SCAN", "program": "dft", "energy_above_hull_meV_per_atom": 0, "magnetic_order": "ferromagnetic"}, "notes_on_the_results": {"notes": ["The plasma frequency is 3.23 eV in the ab plane and 4.04 along c, with a root mean square of 3.52.", "The resistivity times λ is 20.1 × 10⁻¹⁶ Ω m² in the ab plane and 11.9 along c, with a harmonic mean of 16.3.", "The mean plasma frequency is 2.43 eV for the majority spin and 2.55 eV for the minority spin, which add in squares. In these sums the two spins have 0.22 and 0.25 states per eV and atom, with root-mean-square velocities of 3.87 and 3.85 × 10⁵ m/s. With one relaxation time, the current's spin polarisation is 5%, in favour of the minority spin."]}, "run_times": {"this_property": ["r²SCAN single point with band energies, 5 runs (12 atoms, 600 k-points, spin-polarised): from 18 s (bands at 48 k-points) to 69 s (bands at 320 k-points) on 16 vCPUs, summing to 3.0 min.", "BoltzTraP2, band interpolation and Boltzmann transport, 3 runs (12 atoms): from 6 s (17 bands, 48 irreducible k-points) to 9 s (17 bands, 259 irreducible k-points) on 4 vCPUs (AMD EPYC), summing to 21 s.", "Together these used 50 vCPU-minutes."]}}